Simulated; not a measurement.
{"formula": "VCo2Al3", "space_group": "P4/mmm", "property": "plasma frequency and Fermi velocity", "method": {"name": "r²SCAN", "program": "The DFT code and BoltzTraP2 26.3.1", "known_error": "In our tests on 28 metals, its plasma frequencies missed the measured ones by 13% in the median and were mostly too high, most of all in the magnets Fe and FeSn, at 1.7 and 2.6 times the measured."}, "notes": ["BoltzTraP2 interpolated the bands from 355 irreducible k-points. The sums over the Fermi surface are at 300 K, without spin–orbit coupling. The plasma frequency is Drude's, unscreened. All electrons are taken to have one mean free path λ, which isn't calculated. Correlations that make electrons heavier are left out.", "These are the figures of the magnetic order that is given, and can change much with that order.", "The remaining notes are on the crystal's structure and ground state.", "r²SCAN puts the magnetic metals Cr, Fe and Co too low in energy beside many of their compounds, so one that has been made can seem unstable, most of all where that element is among its competing phases.", "r²SCAN can give a metal moments that are too large, or that the real one lacks, and can choose the wrong order."], "structure": {"cell": {"a": 2.759, "c": 9.885}, "sites": [["V", "1a", 0, 0, 0], ["Co", "2g", 0, 0, 0.3495], ["Al", "1d", 0.5, 0.5, 0.5], ["Al", "2h", 0.5, 0.5, 0.2009]], "relaxed_in": "r²SCAN", "starting_structure": "a calculated one from the Alexandria database"}, "values": {"plasma_frequency_eV": 2.81, "rms_fermi_velocity_1e5_m_per_s": 3.43, "resistivity_times_mean_free_path_1e-16_ohm_m2": 22.3, "lowest_plasma_frequency_eV": 1.99, "highest_plasma_frequency_eV": 3.14, "resistivity_times_mean_free_path_along_best_axis_1e-16_ohm_m2": 18.5, "resistivity_times_mean_free_path_along_worst_axis_1e-16_ohm_m2": 38.0}, "ground_state": {"method": "r²SCAN", "program": "dft", "energy_above_hull_meV_per_atom": 19, "magnetic_order": "antiferromagnetic"}, "notes_on_the_results": {"notes": ["The plasma frequency is 3.14 eV in the ab plane and 1.99 along c, with a root mean square of 2.81. On their own k-mesh, these sums have 0.32 states per eV and atom at the Fermi level.", "The resistivity times λ is 18.5 × 10⁻¹⁶ Ω m² in the ab plane and 38.0 along c, with a harmonic mean of 22.3."]}, "run_times": {"this_property": ["r²SCAN single point with band energies, 5 runs (12 atoms, 588 k-points, spin-polarised): from 11 s (bands at 60 k-points) to 21 s (bands at 320 k-points) on 16 vCPUs (AMD EPYC), summing to 79 s.", "BoltzTraP2, band interpolation and Boltzmann transport, 3 runs (12 atoms): from 3 s (12 bands, 60 irreducible k-points) to 4 s (16 bands, 355 irreducible k-points) on 4 vCPUs (AMD EPYC), summing to 10 s.", "Together these used 22 vCPU-minutes."]}}